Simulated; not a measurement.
{"formula": "CsGdCdO3", "space_group": "Cmcm", "property": "relaxed structure and formation energy", "method": {"name": "r²SCAN", "program": "dft", "known_error": "On oxides and halides in our tests, it missed measured formation enthalpies by 0.07 eV per atom and volumes by 1% on average. Its competing phases and elements may have used any of our builds. Put on one zero, their energies agreed within 0.13 meV per atom in nine of ten, but about one magnetic run in fifty ended in another state."}, "notes": ["A learned potential took the relaxation's first steps, and DFT finished it. No distortion of lower symmetry was looked for, except any that an order of spins or orbitals brings, so the crystal may be unstable against one.", "The hull is built from a list of measured and predicted phases of these elements, in the same method. Most of those were relaxed by a learned potential and then loosely by DFT, which in a few left the potential's cell as it was.", "A label such as O1 counts that element's sites, in the structure's order.", "The formation energy is relative to bcc Cs, ferromagnetic hcp Gd, hcp Cd and O₂ molecules.", "Our list of phases has no other structure of this formula, so none was compared.", "Its gap is called direct or indirect in the zone of the magnetic cell, which is twice as large as the crystal's primitive cell and folds its bands.", "The gap in r²SCAN is typically 20 to 30% too narrow, by our tests.", "r²SCAN can choose the wrong magnetic order, or give one to a crystal that really has none."], "values": {"formation_energy_eV_per_atom": -2.202, "energy_above_hull_meV_per_atom": 90, "cohesive_energy_eV_per_atom": 4.58, "band_gap_eV": 2.56, "gap_is_direct": false, "least_direct_gap_eV": 2.75, "density_g_per_cm3": 6.02, "volume_Å3_per_atom": 20.7, "magnetic_order": "antiferromagnetic", "kind_of_order_is_decided_in_this_method": true, "net_moment_μB_per_formula_unit": 0.0, "dimensions_of_bonding": 3, "is_polar": false, "nearest_neighbours_Å": {"Cd–O": 2.09, "Gd–O": 2.36, "Cs–O": 2.95}, "neighbours": {"Cs": "4 O (2 at 2.95 and 2 at 3.12 Å) [CsO₄, all to one side, with angles of 68, 72 and 125°]", "Gd": "6 O at 2.36 Å [GdO₆ octahedron, angles 77 to 103°]", "Cd": "4 O (2 at 2.09 and 2 at 2.33 Å) [CdO₄, with angles of 95, 105 and 163°]", "O1": "2 Cd at 2.33 Å, 2 Gd at 2.36 Å and 2 Cs at 3.12 Å", "O2": "1 Cd at 2.09 Å, 2 Gd at 2.36 Å and 1 Cs at 2.95 Å"}, "shortest_distances_of_other_pairs_Å": {"Gd–Cd": 3.19, "Cs–Cs": 3.69, "Gd–Gd": 3.69, "Cd–Cd": 3.69, "Cs–Cd": 3.73}, "lowest_mixture_of_other_formulas": [{"formula": "CsGdO2", "space_group": "P6_3/mmc", "share_of_atoms": 0.667, "formation_energy_eV_per_atom": -2.81, "structure_is_from": "the Materials Project"}, {"formula": "CdO", "space_group": "Fm-3m", "share_of_atoms": 0.333, "formation_energy_eV_per_atom": -1.257, "structure_is_from": "the Materials Project"}], "energy_above_that_mixture_meV_per_atom": 90}, "structure": {"cell": {"a": 3.69, "b": 14.378, "c": 9.363}, "sites": [["Cs", "4c", 0, 0.3049, 0.25], ["Gd", "4a", 0, 0, 0], ["Cd", "4c", 0, 0.5792, 0.25], ["O", "4c", 0, 0.9801, 0.25], ["O", "8f", 0, 0.3995, 0.5295]], "relaxed_in": "r²SCAN", "before_relaxation": {"source": "a calculated one from the Open Quantum Materials Database", "space_group": "Cmcm", "cell": {"a": 3.662, "b": 14.332, "c": 9.343}, "sites": [["Cs", "4c", 0, 0.3044, 0.25], ["Gd", "4a", 0, 0, 0], ["Cd", "4c", 0, 0.5816, 0.25], ["O", "4c", 0, 0.9786, 0.25], ["O", "8f", 0, 0.398, 0.5265]]}}, "notes_on_the_results": {"notes": ["Through its 6 O, Gd shares edges with 2 Gd and 4 Cd, and corners with 2 Gd (Gd–O–Gd 166°). Through its 4 O, Cd shares edges with 4 Gd, and corners with 2 Cd (Cd–O–Cd 105°). That count leaves out Cs.", "The strongest bonds, judged by their lengths, form a three-dimensional network only if contacts that aren't among the listed neighbours are counted too, of which the shortest is Cs–Cd at 3.73 Å."]}, "run_times": {"relaxation_and_ground_state": ["The learned potential PET-OMat, first guess at the structure, which DFT may not use (12 atoms): 12 s on 4 vCPUs (AMD EPYC).", "r²SCAN single point, 10 runs (spin-polarised): from 16 s (12 atoms, 40 k-points, light settings) to 2.1 min (12 atoms, 144 k-points, light settings) on 4 vCPUs (Intel Xeon), summing to 6.6 min.", "r²SCAN single point, 6 runs (spin-polarised): from 11 s (24 atoms, 24 k-points, light settings) to 52 s (48 atoms, 36 k-points, light settings) on 16 vCPUs (Intel Xeon), summing to 2.5 min.", "r²SCAN relaxation (12 atoms, 40 k-points, spin-polarised, 7 steps): 16 s on 16 vCPUs (Intel Xeon).", "r²SCAN single point with band energies, 2 runs (24 atoms, 96 k-points, spin-polarised): 49 s (bands at 26 k-points) and 70 s (bands at 76 k-points) on 16 vCPUs (Intel Xeon).", "Together these used 1.7 vCPU-hours."]}}